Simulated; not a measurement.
{"formula": "Ca2Co2Ge2N", "space_group": "C2/m", "property": "relaxed structure and formation energy", "method": {"name": "r²SCAN", "program": "dft", "known_error": "On magnetic metals in our tests, it missed measured formation enthalpies by 0.08 eV per atom and volumes by 2% on average. Its competing phases and elements may have used one too. Put on one zero, their energies agreed within 0.13 meV per atom in nine of ten, but about one magnetic run in fifty ended in another state."}, "notes": ["A learned potential took the relaxation's first steps, and DFT finished it. No distortion of lower symmetry was looked for, except any that an order of spins or orbitals brings, so the crystal may be unstable against one.", "The hull is built from a list of measured and predicted phases of these elements, in the same method. Most of those were relaxed by a learned potential and then loosely by DFT, which in a few left the potential's cell as it was.", "In our tests the cohesive energies of 22 transition metals missed by 0.4 eV per atom on average, and a compound carries its elements' errors in proportion.", "The states at the Fermi level are averaged over about 0.1 eV.", "Our list of phases has no other structure of this formula, so none was compared.", "r²SCAN can give a metal moments that are too large, or that the real one lacks, and can choose the wrong order.", "r²SCAN puts the magnetic metals Cr, Fe and Co too low in energy beside many of their compounds, so this crystal's energy above the hull may be too high."], "caution": "Some of these results are doubtful; see the notes after them.", "structure": {"cell": {"a": 10.87, "b": 3.901, "c": 6.962, "beta": 129.24}, "sites": [["Ca", "4i", 0.4404, 0, 0.7139], ["Co", "4i", 0.19, 0, 0.0795], ["Ge", "4i", 0.1589, 0, 0.7084], ["N", "2a", 0, 0, 0]], "relaxed_in": "r²SCAN", "before_relaxation": {"source": "a calculated one from the Alexandria database", "space_group": "C2/m", "cell": {"a": 10.917, "b": 3.893, "c": 7.003, "beta": 128.9}, "sites": [["Ca", "4i", 0.4394, 0, 0.7136], ["Co", "4i", 0.1883, 0, 0.0773], ["Ge", "4i", 0.1613, 0, 0.7109], ["N", "2a", 0, 0, 0]]}}, "values": {"formation_energy_eV_per_atom": -0.578, "energy_above_hull_meV_per_atom": 18, "cohesive_energy_eV_per_atom": 4.32, "band_gap_eV": 0.0, "states_at_fermi_level_per_eV_per_atom": 0.45, "unenhanced_sommerfeld_coefficient_mJ_per_K2_per_mol_of_atoms": 1.06, "density_g_per_cm3": 5.19, "volume_Å3_per_atom": 16.33, "magnetic_order": "antiferromagnetic", "kind_of_order_is_decided_in_this_method": true, "net_moment_μB_per_formula_unit": 0.0, "dimensions_of_bonding": 3, "is_polar": false, "nearest_neighbours_Å": {"Co–N": 1.77, "Co–Ge": 2.37, "Ca–N": 2.56}, "neighbours": {"Ca": "2 N at 2.56 Å (99° apart), 5 Co (2 at 2.98, 2 at 3.23 and 1 at 3.30 Å) and 5 Ge (1 at 3.04, 2 at 3.09 and 2 at 3.10 Å) [1 more Ge at 3.60 Å]", "Co": "1 N at 1.77 Å, 3 Ge (2 at 2.37 and 1 at 2.38 Å), 2 Co at 2.93 Å and 5 Ca (2 at 2.98, 2 at 3.23 and 1 at 3.30 Å)", "Ge": "3 Co (2 at 2.37 and 1 at 2.38 Å), 1 Ge at 2.77 Å and 5 Ca (1 at 3.04, 2 at 3.09 and 2 at 3.10 Å) [1 more Ca at 3.60 Å]", "N": "2 Co at 1.77 Å (180° apart) and 4 Ca at 2.56 Å [NCo₂Ca₄ octahedron, angles 81 to 99°]"}, "shortest_distances_of_other_pairs_Å": {"Ca–Ca": 3.32}, "lowest_mixture_of_other_formulas": [{"formula": "CaCo2Ge2", "space_group": "I4/mmm", "share_of_atoms": 0.357, "formation_energy_eV_per_atom": -0.398, "structure_is_from": "the Materials Project"}, {"formula": "Ca2GeN2", "space_group": "P4_2/mbc", "share_of_atoms": 0.357, "formation_energy_eV_per_atom": -0.97, "structure_is_from": "the Materials Project"}, {"formula": "CaGe", "space_group": "Cmcm", "share_of_atoms": 0.143, "formation_energy_eV_per_atom": -0.757, "structure_is_from": "the Materials Project"}, {"formula": "Co", "share_of_atoms": 0.143}], "energy_above_that_mixture_meV_per_atom": 18}, "notes_on_the_results": {"notes": ["The formation energy is relative to fcc Ca, ferromagnetic fcc Co (lower in r²SCAN than its usual form), diamond Ge and N₂ molecules.", "In its magnetic order, a distortion shifts atoms by up to 0.02 Å, which is averaged out in the structure that is given."]}, "run_times": {"relaxation_and_ground_state": ["The learned potential PET-OMat, first guess at the structure, which DFT may not use (7 atoms): 7 s on 4 vCPUs (AMD EPYC).", "r²SCAN single point, 2 runs (7 atoms): 9 s (96 k-points, spin-polarised) and 10 s (400 k-points, light settings) on 4 vCPUs (AMD EPYC).", "r²SCAN single point, 20 runs (spin-polarised): from 9 s (7 atoms, 400 k-points, light settings) to 38 s (14 atoms, 480 k-points) on 16 vCPUs (AMD EPYC), summing to 5.5 min.", "r²SCAN relaxation, 6 runs (spin-polarised): from 20 s (7 atoms, 360 k-points, 6 steps) to 62 s (28 atoms, 96 k-points, 5 steps) on 16 vCPUs (AMD EPYC), summing to 3.2 min.", "r²SCAN single point with band energies (14 atoms, 480 k-points, bands at 484 k-points, spin-polarised): 1.7 min on 16 vCPUs (AMD EPYC).", "Together these used 2.8 vCPU-hours."]}}